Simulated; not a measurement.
{"formula": "KNa2PuBr6", "space_group": "R3", "property": "band gap", "method": {"name": "HSE06, without phonons or spin–orbit coupling", "program": "dft", "known_error": "We have no test on such magnets, and in our tests on four magnetic dioxides of actinides HSE06 missed the measured gap by 0.3 eV on average."}, "notes": ["The least direct gap is taken within one spin.", "Spin–orbit coupling, which is left out, splits a partly filled f shell, and may change this gap markedly.", "Coordinates of k are in the reciprocal axes of the conventional cell.", "The remaining notes are on the crystal's structure and ground state.", "A partly filled 5f shell has several states in r²SCAN, and a calculation can end in one that is up to 0.1 eV per atom above the lowest, with another gap and another ranking of the magnetic orders.", "r²SCAN puts the filled 5f levels of plutonium too high and the empty ones too low, so the real gap may be much wider than r²SCAN's, as it was by 1.5 to 2 eV in our tests of three dioxides.", "r²SCAN+rVV10 can choose the wrong magnetic order, or give one to a crystal that really has none."], "caution": "The crystal's structure or ground state is in some doubt; see the notes after the results.", "values": {"band_gap_eV": 3.53, "gap_type": "indirect, but nearly direct", "valence_top_at": "Γ", "conduction_bottom_at": "zone-boundary point k = (0, 0.5, 1)", "least_direct_gap_eV": 3.56, "least_direct_gap_at": "Γ", "band_gap_with_spin_orbit_eV": null}, "structure": {"cell": {"a": 7.479, "c": 20.369}, "sites": [["K", "3a", 0, 0, 0], ["Na", "3a", 0, 0, 0.1969], ["Na", "3a", 0, 0, 0.7098], ["Pu", "3a", 0, 0, 0.5167], ["Br", "9b", 0.0074, 0.3284, 0.1114], ["Br", "9b", 0.0667, 0.7162, 0.2748]], "relaxed_in": "r²SCAN+rVV10", "starting_structure": "a calculated one from the Alexandria database"}, "ground_state": {"method": "r²SCAN+rVV10", "program": "dft", "energy_above_hull_meV_per_atom": 43, "band_gap_eV": 1.11, "band_gap_with_spin_orbit_eV": 0.96, "magnetic_order": "ferromagnetic", "kind_of_order_is_decided_in_this_method": false}, "notes_on_the_results": {"notes": ["Both edges belong to the majority spin.", "HSE06 with spin–orbit coupling isn't set up here for magnets. The change that the coupling makes in r²SCAN+rVV10 would leave a gap of 3.37 eV, but what it does to this partly filled shell there needn't hold in HSE06.", "The remaining notes are on the crystal's structure and ground state.", "The ground state's moments on plutonium are the spins alone, without the orbital moments that spin–orbit coupling brings. The real moments on plutonium, and their order, may be quite different, or they may vanish.", "The magnetic order is undecided, since the lowest states are too close to rank with confidence.", "A distortion to a lower symmetry shifts atoms by up to 0.03 Å, which is averaged out in the structure that is given."]}, "run_times": {"this_property": ["HSE06 single point with band energies, 2 runs (10 atoms, 3×3×3 k-mesh, bands at 10 k-points, spin-polarised): 9.2 to 12 min each on 16 vCPUs (Intel Xeon).", "PBEsol+U single point, 2 runs (10 atoms, 8 k-points, spin-polarised): 19 to 57 s each on 4 vCPUs (Intel Xeon).", "PBEsol+U search for the lowest filling of the orbitals (10 atoms, 8 k-points, spin-polarised, light settings): 70 s on 4 vCPUs (Intel Xeon).", "Together these used 5.9 vCPU-hours."]}}